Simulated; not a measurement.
{"formula": "PdVS2", "space_group": "P-6m2", "property": "surface energy and work function", "of": {"face": "(1 0 -1 1)", "terminations": ["Pd, with S at 0.78 Å beneath it as cut", "V, with S at 0.35 Å beneath it as cut"]}, "method": {"name": "r²SCAN on a slab", "program": "dft", "known_error": "In our r²SCAN tests, work functions were 0.2 eV too low on average and up to 0.7 (37 faces of 16 crystals), and five elements' mean surface energies within 21% of measurement; compounds' are untested."}, "notes": ["The surface stress is rough: in our test on one face of a metal, it went from 0.8 to 1.9 N/m with the mesh and the thickness.", "The cut breaks 8.0 V–S (2.32 Å), 8.0 V–V (3.13 Å) and 4.0 Pd–S (2.29 Å) bonds per nm², for the two new faces together.", "The slab's two sides differ, so its energy and stress are their means, and any pair of numbers is in the order of the terminations.", "The slab is bare and stoichiometric. A learned potential (PET-OMat) chose its cut and starting positions, from which r²SCAN relaxed it, with its middle held. A reconstruction may have been missed, and no other thickness was tried."], "values": {"mean_surface_energy_J_per_m2": 1.11, "work_function_eV": [5.36, 3.95], "mean_tensile_surface_stress_averaged_over_directions_N_per_m": 1.1, "outer_atoms_move_out_from_slab_middle_A": [{"Pd": -0.76}, {"V": -0.32}]}, "structure": {"cell": {"a": 3.129, "c": 7.508}, "sites": [["Pd", "1a", 0, 0, 0], ["V", "1d", "1/3", "2/3", 0.5], ["S", "2g", 0, 0, 0.3052]], "relaxed_in": "r²SCAN", "starting_structure": "a calculated one from the Alexandria database", "slab": {"atoms": 16, "thickness_A": 10.2, "surface_cell": {"a": 3.13, "b": 8.13, "gamma": 78.9}}}, "ground_state": {"method": "r²SCAN", "program": "dft", "energy_above_hull_meV_per_atom": 100, "magnetic_order": "none"}, "notes_on_the_results": {"notes": ["Another cut of this face gives 1.15 J/m², as the mean of its two sides.", "The remaining notes are on the crystal's structure and ground state.", "Another structure of this formula, one from OQMD in space group P6_3/mmc, lies 8 meV per atom below the crystal."]}, "run_times": {"this_property": ["The learned potential PET-OMat, first guess at the structure, which DFT may not use (4 atoms): 8 s on 4 vCPUs (AMD EPYC).", "The learned potential PET-OMat, screening and relaxations of candidate slabs, 3 runs (at most 96 atoms): from 24 s (1 face) to 3.8 min (12 faces) on 16 vCPUs, summing to 5.2 min.", "r²SCAN relaxation in a fixed cell, 3 runs (16 atoms, 60 k-points, cell with vacuum, 5 steps): 17 to 27 s each on 16 vCPUs (AMD EPYC), summing to 68 s.", "r²SCAN relaxation in a fixed cell (8 atoms, 144 k-points, cell with vacuum, 4 steps): 15 s on 4 vCPUs (AMD EPYC).", "r²SCAN single point, 3 runs (16 atoms, cell with vacuum): from 23 s (126 k-points) to 53 s (144 k-points) on 16 vCPUs, summing to 1.8 min.", "r²SCAN single point, 4 runs: from 15 s (4 atoms, 2,916 k-points) to 90 s (4 atoms, 3,276 k-points) on 4 vCPUs, summing to 3.1 min.", "Together these used 2.4 vCPU-hours.", "These runs were for 4 cuts of its faces together."]}}